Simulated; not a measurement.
{"formula": "Bi2Te2S", "space_group": "R-3m", "property": "infrared spectrum", "method": {"name": "r²SCAN+rVV10, from the harmonic vibrations at Γ and the Born charges, with the response to a field in r²SCAN", "program": "dft", "known_error": "In our tests of r²SCAN on 200 measured infrared and Raman lines of 41 crystals, half of the frequencies were within 1.6% and nine in ten within 7%, soft ones worst, but no intensity was compared with a measurement."}, "notes": ["By symmetry, the optical modes are 2A1g + 2Eg, seen in Raman spectra alone; and 2A2u + 2Eu, seen in infrared spectra alone.", "The lines are at their harmonic, transverse frequencies. Stability away from Γ wasn't calculated. Intensities are areas, averaged over directions and for a mole of the formula as it's written. A relative one has the largest as 100, and is null where symmetry forbids the line. Brackets give the direction of the field that is absorbed. Only the main shares of the kinetic energy are given. A line with no motion named may still stretch bonds.", "The remaining notes are on the crystal's structure and ground state.", "The ground state's two gaps alone don't show whether spin–orbit coupling has inverted the bands.", "Without spin–orbit coupling, the gap in r²SCAN+rVV10 of a compound of Pb, Bi or Po can be far wider than the real one, as it is in PbTe and Bi₂Te₃.", "With spin–orbit coupling a gap in r²SCAN+rVV10 is usually too narrow, unless the bands are inverted, so it needn't be nearer the real one than the gap without."], "caution": "Some of these results are doubtful; see the notes after them.", "values": {"infrared_active_lines": 4, "strongest_line_cm-1": 80, "its_intensity_km_per_mol": 2194, "total_intensity_km_per_mol": 3774, "highest_polar_longitudinal_frequency_cm-1": 228, "lines": [{"frequency_cm-1": 36, "symmetry": "Eg", "relative_intensity": null, "raman_active": true, "kinetic_energy": "Bi 73%, Te 27%"}, {"frequency_cm-1": 62, "symmetry": "A1g", "relative_intensity": null, "raman_active": true, "kinetic_energy": "Bi 55%, Te 45%"}, {"frequency_cm-1": 80, "symmetry": "Eu (⊥ c)", "relative_intensity": 100, "raman_active": false, "kinetic_energy": "Te 46%, Bi 40%", "motion": "stretches Bi–Te"}, {"frequency_cm-1": 112, "symmetry": "Eg", "relative_intensity": null, "raman_active": true, "kinetic_energy": "Te 73%, Bi 27%", "motion": "stretches Bi–Te"}, {"frequency_cm-1": 148, "symmetry": "A2u (∥ c)", "relative_intensity": 2, "raman_active": false, "kinetic_energy": "Te 63%, Bi 37%", "motion": "stretches Bi–Te"}, {"frequency_cm-1": 160, "symmetry": "A1g", "relative_intensity": null, "raman_active": true, "kinetic_energy": "Te 55%, Bi 45%", "motion": "stretches Bi–Te"}, {"frequency_cm-1": 164, "symmetry": "Eu (⊥ c)", "relative_intensity": 51, "raman_active": false, "kinetic_energy": "S 82%, Te 18%"}, {"frequency_cm-1": 203, "symmetry": "A2u (∥ c)", "relative_intensity": 19, "raman_active": false, "kinetic_energy": "S 95%"}]}, "structure": {"cell": {"a": 4.256, "c": 30.54}, "sites": [["Bi", "6c", 0, 0, 0.3901], ["Te", "6c", 0, 0, 0.2185], ["S", "3a", 0, 0, 0]], "relaxed_in": "r²SCAN+rVV10", "starting_structure": "a measured one from the Crystallography Open Database"}, "ground_state": {"method": "r²SCAN+rVV10", "program": "dft", "energy_above_hull_meV_per_atom": 0, "magnetic_order": "none"}, "notes_on_the_results": {"notes": ["The Born charges, as means over directions and each element's atoms, are 5.02 for Bi, −2.39 for Te and −5.27 for S.", "Spin–orbit coupling more than halves the gap in r²SCAN+rVV10, so these values, which leave it out, may be far off.", "The remaining notes are on the crystal's structure and ground state.", "Learned potentials relaxed some other structures of this formula and put them higher, and DFT didn't calculate them, so one may still be lower."]}, "run_times": {"this_property": ["r²SCAN+rVV10 finite-difference Γ-point phonons with their ground state (5 atoms, 338 k-points): 2.9 min on 16 vCPUs (Intel Xeon).", "r²SCAN DFPT permittivity and Born charges with their ground state (5 atoms, 338 k-points, 3,136-point k-mesh for the field's response in a reduced basis): 10 min on 16 vCPUs (AMD EPYC).", "Together these used 3.5 vCPU-hours."]}}